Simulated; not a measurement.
{"material": "Au₅Sn on InGaAs₂(001)", "family": "metallic compounds on III–V and II–VI semiconductors", "design": {"semiconductor": "InGaAs2", "face": "(001)", "contact": "Au5Sn"}, "name": "Au₅Sn on InGaAs₂(001)", "semiconductor": "InGaAs2", "semiconductor_face": "(001)", "contact": "Au5Sn", "contact_structure": "relaxed from COD 1510571", "contact_space_group": "R32", "spin": "none, so any magnetic order is left out", "terminating_element": null, "segregated_element": null, "method": "Periodic cells of alternating semiconductor and contact, each with two interfaces and its own orientation of the contact, which takes the strain. The learned potential PET-MAD chose each cell's endings and arrangement. Our DFT code then relaxed all but the semiconductor's middle in r²SCAN (PAW, 480 eV). A barrier joins r²SCAN's Fermi level to the bulk's HSE06 band edges through the electrostatic potential in that middle, with spin–orbit coupling in the valence edge. It and the interface energy are means of the cell's two interfaces. The interface energy is against the bulk semiconductor and the strained contact, whose strain energy is the learned potential's, at the chemical potentials given, which are in the middle of any range that is left free, and against the pure element for any added atoms. That with no reservoir has each cell at the potentials that favour it least, of those that the two crystals allow with the difference between the two mixed elements held as given. A relaxation has settled once its forces are under 0.12 eV/Å and the next step promises under 0.03 eV, or once they are under 0.35 eV/Å and two steps have gained under 0.03 eV.", "check_against_measurements": {"summary": "This method failed its comparison with measurements on such contacts. Against 47 published barriers of cleanly laid contacts on III–V crystals, nearly all pure metals and two on an antimony-covered face, it was 0.30 eV off (root mean square), and 0.19 eV too low on average. The difference between two contacts on one crystal was 0.22 eV off, which is worse than the 0.17 eV of predicting none, though the difference between two semiconductors under one metal did beat that. These compounds, the ordered alloys and interface energies are unchecked. So these values are this method's, and aren't known to be a real contact's.", "properties": {}}, "notes": ["arsenic's chemical potential is against its layers as r²SCAN relaxed them, which lie much further apart than in grey arsenic", "every interface is clean and at 0 K; the search lets the outer 3 to 4 Å of each crystal mix, which for a reactive metal can take up most or all of the contact, as that may be only 11 Å thick", "the search is short and can miss the lowest arrangement, and the barriers have no image lowering or band bending", "the k-mesh is shifted to leave out the zone's centre, so states at a band's very edge aren't sampled; a negative barrier means that the Fermi level lies in the band, and its size is rough", "VASP supplied the band edges' small steps from the k-mesh to the true extrema, and the spin–orbit shift", "the two mixed elements' chemical potentials differ as the energies of formation of InAs and GaAs do, or as nearly as the contact allows", "InGaAs₂ is an ordered crystal, which stands for the alloy with equal parts"], "caution": "Some of these results are doubtful; see the notes after them.", "electron_barrier_eV": 0.09, "hole_barrier_eV": 0.43, "hse06_band_gap_eV": 0.52, "interface_energy_J_per_m2": 0.17, "interface_energy_with_no_reservoir_J_per_m2": 0.37, "values_are": "means over the cells", "cells_without_a_result": 0, "barrier_standard_error_eV": 0.07, "barrier_standard_error_is": "from the 0.14 eV by which such a contact's cells usually scatter", "chemical_potentials_against_the_elements_eV": {"In": -0.36, "Ga": -0.49, "As": -0.36, "Au": -0.02, "Sn": -0.09}, "cells": [{"contact_face": "(11-20)", "contact_strains_percent": [4.3, -3.9], "area_angstrom2": 86.3, "formula": "As40Au47Ga20In25Sn10", "electron_barrier_eV": 0.07, "hole_barrier_eV": 0.45, "interface_energy_J_per_m2": 0.26, "k_mesh": [6, 2, 1], "largest_force_eV_per_angstrom": 0.071, "relaxation_settled": true, "thickest_mixed_layer_angstrom": 0.0, "contact_atoms": 57, "contact_atoms_over_3.6_angstrom_from_the_semiconductors": 35, "structure_from_the_learned_potential": {"lattice_angstrom": [[-4.154, 4.154, 0.0], [-12.462, -8.308, 0.0], [1.964, 2.826, 38.405]], "species": ["Au", "Sn", "Au", "Au", "Sn", "Au", "Sn", "Au", "Sn", "Au", "Au", "Au", "Au", "Au", "Au", "Au", "In", "In", "In", "In", "In", "As", "As", "As", "As", "As", "Ga", "Ga", "Ga", "Ga", "Ga", "As", "As", "As", "As", "As", "In", "In", "In", "In", "In", "As", "As", "As", "As", "As", "Ga", "Ga", "Ga", "Ga", "Ga", "As", "As", "As", "As", "As", "In", "In", "In", "In", "In", "As", "As", "As", "As", "As", "Ga", "Ga", "Ga", "Ga", "Ga", "As", "As", "As", "As", "As", "In", "In", "In", "In", "In", "As", "As", "As", "As", "As", "Ga", "Ga", "Ga", "Ga", "Ga", "As", "As", "As", "As", "As", "In", "In", "In", "In", "In", "Au", "Au", "Au", "Au", "Au", "Au", "Au", "Au", "Au", "Sn", "Sn", "Au", "Au", "Au", "Au", "Au", "Au", "Au", "Au", "Au", "Au", "Sn", "Sn", "Au", "Au", "Au", "Au", "Au", "Au", "Au", "Au", "Au", "Au", "Sn", "Sn", "Au", "Au", "Au", "Au", "Au", "Au"], "cartesian_positions_angstrom": [[-1.873, -0.377, -14.971], [-6.692, 0.972, -14.886], [-13.677, -5.91, -14.594], [-8.318, -4.105, -14.45], [-12.94, -2.804, -14.204], [-6.255, -2.418, -13.316], [-9.142, -1.387, -13.014], [-11.653, -6.442, -12.745], [-3.486, 3.068, -12.848], [-3.612, -1.641, -12.837], [-10.243, -4.043, -12.179], [-13.432, -4.302, -11.896], [-1.581, 0.316, -12.126], [-6.893, -0.038, -12.052], [-7.362, -4.493, -11.802], [-4.27, 0.68, -11.584], [-10.274, -6.264, -10.4], [-6.244, -2.218, -10.44], [-6.286, 2.235, -10.421], [-10.427, -2.233, -10.18], [-14.439, -6.145, -10.1], [-4.203, 2.149, -8.678], [-8.269, -2.077, -8.709], [-4.185, -2.076, -8.755], [-12.496, -2.095, -8.604], [-12.311, -6.253, -8.616], [-12.448, -4.184, -7.25], [-8.289, -4.127, -7.283], [-8.297, 0.016, -7.333], [-4.192, 0.013, -7.347], [0.002, 0.013, -7.236], [-14.529, -4.167, -5.904], [-10.363, -4.148, -5.916], [-6.209, -4.152, -5.939], [-6.237, 0.004, -5.945], [-2.115, 0.002, -5.943], [-14.54, -6.231, -4.323], [-10.385, -6.231, -4.323], [-10.385, -2.077, -4.323], [-6.231, -2.077, -4.323], [-6.231, 2.077, -4.323], [-12.462, -6.231, -2.726], [-12.462, -2.077, -2.726], [-8.308, -2.077, -2.726], [-4.154, -2.077, -2.726], [-4.154, 2.077, -2.726], [-12.462, -4.154, -1.363], [-8.308, -4.154, -1.363], [-8.308, 0.0, -1.363], [-4.154, 0.0, -1.363], [0.0, 0.0, -1.363], [-14.54, -4.154, 0.0], [-10.385, -4.154, 0.0], [-6.231, -4.154, 0.0], [-6.231, 0.0, 0.0], [-2.077, 0.0, 0.0], [-14.54, -6.231, 1.597], [-10.385, -6.231, 1.597], [-10.385, -2.077, 1.597], [-6.231, -2.077, 1.597], [-6.231, 2.077, 1.597], [-12.462, -6.231, 3.195], [-12.462, -2.077, 3.195], [-8.308, -2.077, 3.195], [-4.154, -2.077, 3.195], [-4.154, 2.077, 3.195], [-12.462, -4.154, 4.557], [-8.308, -4.154, 4.557], [-8.308, 0.0, 4.557], [-4.154, 0.0, 4.557], [0.0, 0.0, 4.557], [-14.536, -4.159, 5.921], [-10.382, -4.147, 5.931], [-6.233, -4.162, 5.928], [-6.235, -0.015, 5.93], [-2.08, -0.003, 5.922], [-6.262, 2.073, 7.512], [-14.539, -6.235, 7.521], [-10.361, -6.235, 7.512], [-6.249, -2.095, 7.535], [-10.389, -2.072, 7.543], [-4.175, 2.071, 9.094], [-12.44, -6.227, 9.1], [-4.172, -2.099, 9.136], [-12.464, -2.076, 9.152], [-8.316, -2.093, 9.158], [-4.204, 0.003, 10.458], [-16.602, -4.154, 10.436], [-12.418, -4.174, 10.488], [-8.291, -0.016, 10.523], [-8.351, -4.162, 10.541], [-2.099, 0.011, 11.766], [-14.515, -4.213, 11.809], [-10.395, -0.026, 11.878], [-6.223, -0.027, 11.927], [-10.403, -4.122, 11.974], [-2.119, 2.018, 13.466], [-6.35, 2.158, 13.444], [-6.248, -2.162, 13.561], [-10.272, -6.326, 13.471], [-10.361, -1.973, 13.661], [-12.418, -7.012, 15.098], [-4.246, 2.526, 15.21], [-4.15, -2.258, 15.35], [-7.916, -1.007, 15.398], [-8.952, -3.541, 15.405], [-14.255, -4.402, 15.545], [-12.494, -2.065, 15.472], [-2.413, 0.09, 15.627], [-6.304, -4.113, 15.852], [-5.488, 0.178, 16.0], [-11.473, -4.568, 15.942], [-2.874, 2.108, 17.832], [-8.344, 0.508, 17.889], [-9.599, -4.994, 18.026], [-8.941, -2.245, 18.03], [-3.661, -0.854, 17.963], [-14.542, -3.503, 18.144], [-5.617, 1.346, 18.524], [-11.71, -2.84, 18.368], [-12.509, -5.631, 18.317], [-6.321, -1.421, 18.87], [-0.805, -0.056, 18.136], [-6.888, -4.246, 18.732], [-9.984, -6.371, 20.629], [-3.891, -2.235, 20.404], [-9.36, -3.587, 20.622], [-3.206, 0.621, 20.39], [-14.917, -4.994, 20.577], [-8.669, -0.855, 20.583], [-12.835, -7.092, 20.795], [-6.601, -2.906, 21.417], [-11.379, -1.507, 21.352], [-5.307, 2.673, 21.029], [-12.104, -4.289, 21.019], [-5.896, -0.04, 21.429], [-9.013, -2.145, 23.234], [-2.794, 1.846, 23.041], [-8.401, 0.622, 23.057], [-14.436, -3.735, 23.156], [-9.47, -5.003, 23.117], [-3.39, -0.91, 22.896]]}, "structure_relaxed_in_r2scan": {"lattice_angstrom": [[-4.154, 4.154, 0.0], [-12.462, -8.308, 0.0], [1.982, 2.731, 38.538]], "species": ["Au", "Sn", "Au", "Au", "Sn", "Au", "Sn", "Au", "Sn", "Au", "Au", "Au", "Au", "Au", "Au", "Au", "In", "In", "In", "In", "In", "As", "As", "As", "As", "As", "Ga", "Ga", "Ga", "Ga", "Ga", "As", "As", "As", "As", "As", "In", "In", "In", "In", "In", "As", "As", "As", "As", "As", "Ga", "Ga", "Ga", "Ga", "Ga", "As", "As", "As", "As", "As", "In", "In", "In", "In", "In", "As", "As", "As", "As", "As", "Ga", "Ga", "Ga", "Ga", "Ga", "As", "As", "As", "As", "As", "In", "In", "In", "In", "In", "As", "As", "As", "As", "As", "Ga", "Ga", "Ga", "Ga", "Ga", "As", "As", "As", "As", "As", "In", "In", "In", "In", "In", "Au", "Au", "Au", "Au", "Au", "Au", "Au", "Au", "Au", "Sn", "Sn", "Au", "Au", "Au", "Au", "Au", "Au", "Au", "Au", "Au", "Au", "Sn", "Sn", "Au", "Au", "Au", "Au", "Au", "Au", "Au", "Au", "Au", "Au", "Sn", "Sn", "Au", "Au", "Au", "Au", "Au", "Au"], "cartesian_positions_angstrom": [[-1.748, -0.234, -14.998], [-6.567, 1.121, -14.946], [-13.506, -5.713, -14.834], [-8.228, -3.968, -14.664], [-12.98, -2.585, -14.025], [-6.275, -2.301, -13.477], [-9.047, -1.542, -13.168], [-11.95, -6.318, -12.532], [-3.696, 2.992, -12.812], [-3.645, -1.74, -12.778], [-10.084, -4.15, -12.213], [-13.752, -4.213, -11.977], [-1.705, 0.26, -12.048], [-6.951, -0.096, -11.974], [-7.158, -4.422, -11.849], [-4.36, 0.56, -11.494], [-10.31, -6.207, -10.331], [-6.183, -2.244, -10.431], [-6.34, 2.148, -10.342], [-10.388, -2.244, -10.269], [-14.43, -6.091, -10.106], [-4.196, 2.145, -8.663], [-8.264, -2.082, -8.719], [-4.196, -2.088, -8.663], [-12.454, -2.124, -8.63], [-12.336, -6.245, -8.563], [-12.447, -4.169, -7.232], [-8.281, -4.143, -7.321], [-8.301, -0.023, -7.306], [-4.192, 0.025, -7.32], [-0.01, 0.009, -7.217], [-14.533, -4.165, -5.895], [-10.349, -4.152, -5.919], [-6.221, -4.158, -5.933], [-6.24, -0.0, -5.926], [-2.119, 0.002, -5.927], [-14.54, -6.231, -4.323], [-10.385, -6.231, -4.323], [-10.385, -2.077, -4.323], [-6.231, -2.077, -4.323], [-6.231, 2.077, -4.323], [-12.462, -6.231, -2.726], [-12.462, -2.077, -2.726], [-8.308, -2.077, -2.726], [-4.154, -2.077, -2.726], [-4.154, 2.077, -2.726], [-12.462, -4.154, -1.363], [-8.308, -4.154, -1.363], [-8.308, 0.0, -1.363], [-4.154, 0.0, -1.363], [0.0, 0.0, -1.363], [-14.54, -4.154, 0.0], [-10.385, -4.154, 0.0], [-6.231, -4.154, 0.0], [-6.231, 0.0, 0.0], [-2.077, 0.0, 0.0], [-14.54, -6.231, 1.597], [-10.385, -6.231, 1.597], [-10.385, -2.077, 1.597], [-6.231, -2.077, 1.597], [-6.231, 2.077, 1.597], [-12.462, -6.231, 3.195], [-12.462, -2.077, 3.195], [-8.308, -2.077, 3.195], [-4.154, -2.077, 3.195], [-4.154, 2.077, 3.195], [-12.462, -4.154, 4.557], [-8.308, -4.154, 4.557], [-8.308, 0.0, 4.557], [-4.154, 0.0, 4.557], [0.0, 0.0, 4.557], [-14.537, -4.17, 5.909], [-10.383, -4.152, 5.922], [-6.231, -4.165, 5.917], [-6.235, -0.027, 5.921], [-2.078, -0.011, 5.91], [-6.256, 2.061, 7.497], [-14.536, -6.246, 7.508], [-10.361, -6.248, 7.496], [-6.234, -2.106, 7.535], [-10.381, -2.076, 7.532], [-4.172, 2.042, 9.072], [-12.438, -6.256, 9.078], [-4.154, -2.108, 9.128], [-12.463, -2.094, 9.128], [-8.31, -2.107, 9.141], [-4.19, -0.011, 10.464], [-16.622, -4.19, 10.408], [-12.426, -4.196, 10.452], [-8.252, -0.032, 10.501], [-8.371, -4.184, 10.513], [-2.083, 0.009, 11.77], [-14.531, -4.27, 11.741], [-10.384, -0.044, 11.797], [-6.206, -0.062, 11.926], [-10.424, -4.178, 11.947], [-2.048, 2.02, 13.496], [-6.285, 2.134, 13.452], [-6.232, -2.258, 13.55], [-10.353, -6.427, 13.433], [-10.35, -1.977, 13.567], [-12.395, -6.88, 15.241], [-4.202, 2.55, 15.216], [-4.129, -2.3, 15.339], [-7.806, -0.895, 15.269], [-8.638, -3.468, 15.062], [-14.217, -4.403, 15.577], [-12.525, -2.054, 15.341], [-2.375, 0.07, 15.634], [-6.226, -4.41, 15.955], [-5.346, 0.149, 15.972], [-11.236, -4.431, 15.942], [-3.044, 2.207, 17.922], [-8.592, 0.7, 18.011], [-9.987, -4.752, 18.354], [-9.15, -2.084, 17.904], [-3.76, -0.64, 18.164], [-14.76, -3.373, 18.16], [-5.815, 1.492, 18.329], [-11.988, -2.614, 18.208], [-12.758, -5.462, 18.147], [-6.489, -1.281, 18.563], [-0.943, 0.079, 18.252], [-7.211, -4.052, 18.628], [-9.962, -6.396, 20.731], [-3.748, -2.276, 20.504], [-9.258, -3.615, 21.012], [-3.226, 0.619, 20.729], [-14.877, -4.976, 20.691], [-8.597, -0.903, 20.73], [-12.795, -7.0, 20.765], [-6.453, -2.909, 21.135], [-11.353, -1.526, 21.096], [-5.229, 2.72, 20.995], [-12.042, -4.273, 21.144], [-5.881, -0.07, 21.374], [-8.878, -2.153, 23.477], [-2.648, 1.841, 23.232], [-8.63, 0.655, 23.174], [-14.29, -3.734, 23.286], [-9.315, -5.047, 23.518], [-3.113, -1.062, 23.114]]}}, {"contact_face": "(11-20)", "contact_strains_percent": [4.3, -3.9], "area_angstrom2": 86.3, "formula": "As40Au48Ga20In25Sn9", "electron_barrier_eV": 0.16, "hole_barrier_eV": 0.36, "interface_energy_J_per_m2": 0.25, "k_mesh": [6, 2, 1], "largest_force_eV_per_angstrom": 0.039, "relaxation_settled": true, "thickest_mixed_layer_angstrom": 0.0, "contact_atoms": 57, "contact_atoms_over_3.6_angstrom_from_the_semiconductors": 35, "structure_from_the_learned_potential": {"lattice_angstrom": [[4.154, 4.154, 0.0], [-12.462, 8.308, 0.0], [4.317, -3.43, 38.241]], "species": ["Sn", "Sn", "Au", "Au", "Au", "Au", "Sn", "Au", "Au", "Au", "Au", "Au", "Au", "Au", "Au", "Au", "In", "In", "In", "In", "In", "As", "As", "As", "As", "As", "Ga", "Ga", "Ga", "Ga", "Ga", "As", "As", "As", "As", "As", "In", "In", "In", "In", "In", "As", "As", "As", "As", "As", "Ga", "Ga", "Ga", "Ga", "Ga", "As", "As", "As", "As", "As", "In", "In", "In", "In", "In", "As", "As", "As", "As", "As", "Ga", "Ga", "Ga", "Ga", "Ga", "As", "As", "As", "As", "As", "In", "In", "In", "In", "In", "As", "As", "As", "As", "As", "Ga", "Ga", "Ga", "Ga", "Ga", "As", "As", "As", "As", "As", "In", "In", "In", "In", "In", "Au", "Au", "Au", "Au", "Au", "Au", "Au", "Au", "Au", "Au", "Sn", "Sn", "Au", "Au", "Au", "Au", "Au", "Au", "Au", "Au", "Au", "Sn", "Sn", "Au", "Au", "Au", "Au", "Au", "Au", "Au", "Au", "Au", "Au", "Sn", "Sn", "Au", "Au", "Au", "Au", "Au", "Au"], "cartesian_positions_angstrom": [[-5.744, 8.563, -14.899], [-1.521, 2.35, -14.525], [-2.909, 7.829, -14.663], [-4.244, 2.994, -14.62], [-10.723, 9.982, -14.363], [-8.202, 10.264, -12.962], [-8.831, 7.602, -12.786], [-4.04, 6.478, -12.404], [0.07, 2.72, -12.26], [-2.495, 4.089, -12.204], [0.03, 5.513, -12.301], [2.589, 4.197, -12.151], [-3.693, 9.257, -12.187], [-5.317, 3.987, -12.084], [-6.283, 8.282, -12.088], [-11.231, 8.431, -11.856], [-2.047, 6.157, -10.367], [-2.081, 2.067, -10.333], [2.087, 2.204, -10.292], [-6.248, 10.389, -10.329], [-6.102, 6.152, -10.319], [0.003, 6.226, -8.662], [-8.275, 6.239, -8.719], [-0.011, 2.11, -8.651], [-8.309, 10.38, -8.674], [-4.087, 6.223, -8.644], [-8.309, 8.289, -7.303], [-4.146, 4.145, -7.278], [-4.148, 8.331, -7.308], [0.001, 0.016, -7.296], [-0.007, 4.165, -7.268], [-10.382, 8.304, -5.933], [-6.232, 4.158, -5.928], [-6.227, 8.31, -5.937], [2.082, 4.154, -5.924], [-2.078, 4.154, -5.911], [-6.231, 10.385, -4.323], [-2.077, 6.231, -4.323], [-6.231, 6.231, -4.323], [-10.385, 10.385, -4.323], [-2.077, 2.077, -4.323], [-8.308, 6.231, -2.726], [0.0, 6.231, -2.726], [-4.154, 6.231, -2.726], [-8.308, 10.385, -2.726], [0.0, 2.077, -2.726], [-8.308, 8.308, -1.363], [-4.154, 4.154, -1.363], [-4.154, 8.308, -1.363], [0.0, 0.0, -1.363], [0.0, 4.154, -1.363], [-10.385, 8.308, 0.0], [-6.231, 4.154, 0.0], [-6.231, 8.308, 0.0], [2.077, 4.154, 0.0], [-2.077, 4.154, 0.0], [-6.231, 10.385, 1.597], [-2.077, 6.231, 1.597], [-6.231, 6.231, 1.597], [-10.385, 10.385, 1.597], [-2.077, 2.077, 1.597], [-8.308, 6.231, 3.195], [0.0, 6.231, 3.195], [-4.154, 6.231, 3.195], [-8.308, 10.385, 3.195], [0.0, 2.077, 3.195], [-8.308, 8.308, 4.557], [-4.154, 4.154, 4.557], [-4.154, 8.308, 4.557], [0.0, 0.0, 4.557], [0.0, 4.154, 4.557], [-10.388, 8.293, 5.925], [-6.23, 4.15, 5.928], [-6.232, 8.302, 5.925], [2.081, 4.151, 5.926], [-2.078, 4.156, 5.924], [-10.382, 10.372, 7.512], [-2.066, 2.082, 7.519], [-6.246, 10.37, 7.535], [-6.237, 6.228, 7.527], [-2.089, 6.23, 7.531], [0.013, 2.083, 9.12], [0.007, 6.226, 9.112], [-8.325, 10.345, 9.136], [-8.314, 6.214, 9.13], [-4.165, 6.251, 9.14], [-8.304, 12.448, 10.447], [0.055, 4.161, 10.491], [-4.164, 4.152, 10.459], [-8.322, 8.262, 10.519], [-4.155, 8.324, 10.529], [-2.068, 4.173, 11.803], [2.135, 4.173, 11.887], [-10.433, 8.166, 11.854], [-2.056, 8.306, 11.882], [-6.247, 8.293, 11.921], [-10.387, 10.28, 13.384], [-2.04, 2.199, 13.52], [-6.225, 6.228, 13.569], [-2.128, 6.184, 13.497], [-6.458, 10.301, 13.641], [0.402, 4.577, 14.72], [-3.722, 8.443, 14.88], [-8.458, 6.926, 15.111], [-4.427, 2.99, 15.211], [0.096, 1.935, 15.301], [-8.542, 9.706, 15.373], [-4.133, 5.777, 15.335], [-6.088, 7.727, 16.178], [-1.965, 3.99, 15.933], [-10.918, 7.872, 15.973], [2.764, 3.879, 16.02], [-6.06, 4.368, 17.094], [-10.33, 10.003, 17.835], [-7.47, 9.318, 18.005], [-3.596, 3.122, 18.101], [-4.453, 8.7, 18.202], [-0.645, 2.405, 18.039], [-6.588, 6.624, 18.867], [1.508, 4.504, 18.409], [-8.183, 12.046, 18.557], [-3.887, 5.971, 18.242], [-9.438, 7.226, 18.416], [-1.221, 5.208, 18.317], [-3.232, 8.468, 20.732], [0.87, 2.078, 20.5], [-4.651, 3.595, 20.675], [-8.806, 9.774, 20.579], [-6.061, 9.029, 20.642], [-1.925, 2.812, 20.587], [-2.58, 5.688, 20.8], [-10.794, 7.671, 20.95], [-8.094, 6.998, 21.366], [0.154, 4.859, 20.916], [-5.218, 6.338, 21.401], [2.936, 4.196, 21.122], [-3.294, 3.009, 23.18], [-7.499, 9.23, 23.239], [-0.581, 2.294, 23.205], [-4.619, 8.778, 23.334], [-1.921, 7.931, 23.22], [-10.286, 9.971, 23.229]]}, "structure_relaxed_in_r2scan": {"lattice_angstrom": [[4.154, 4.154, 0.0], [-12.462, 8.308, 0.0], [4.302, -3.499, 38.369]], "species": ["Sn", "Sn", "Au", "Au", "Au", "Au", "Sn", "Au", "Au", "Au", "Au", "Au", "Au", "Au", "Au", "Au", "In", "In", "In", "In", "In", "As", "As", "As", "As", "As", "Ga", "Ga", "Ga", "Ga", "Ga", "As", "As", "As", "As", "As", "In", "In", "In", "In", "In", "As", "As", "As", "As", "As", "Ga", "Ga", "Ga", "Ga", "Ga", "As", "As", "As", "As", "As", "In", "In", "In", "In", "In", "As", "As", "As", "As", "As", "Ga", "Ga", "Ga", "Ga", "Ga", "As", "As", "As", "As", "As", "In", "In", "In", "In", "In", "As", "As", "As", "As", "As", "Ga", "Ga", "Ga", "Ga", "Ga", "As", "As", "As", "As", "As", "In", "In", "In", "In", "In", "Au", "Au", "Au", "Au", "Au", "Au", "Au", "Au", "Au", "Au", "Sn", "Sn", "Au", "Au", "Au", "Au", "Au", "Au", "Au", "Au", "Au", "Sn", "Sn", "Au", "Au", "Au", "Au", "Au", "Au", "Au", "Au", "Au", "Au", "Sn", "Sn", "Au", "Au", "Au", "Au", "Au", "Au"], "cartesian_positions_angstrom": [[-5.7, 8.491, -14.976], [-1.516, 2.388, -14.705], [-2.924, 7.795, -14.734], [-4.279, 2.988, -14.635], [-10.768, 9.976, -14.472], [-8.234, 10.196, -13.136], [-8.807, 7.54, -12.808], [-3.979, 6.454, -12.386], [0.032, 2.656, -12.342], [-2.48, 4.043, -12.161], [-0.011, 5.521, -12.301], [2.542, 4.176, -12.133], [-3.715, 9.21, -12.071], [-5.333, 4.004, -12.045], [-6.296, 8.326, -12.105], [-11.226, 8.4, -11.928], [-2.046, 6.16, -10.329], [-2.085, 2.035, -10.312], [2.03, 2.175, -10.302], [-6.22, 10.46, -10.296], [-6.069, 6.187, -10.312], [0.003, 6.221, -8.63], [-8.248, 6.244, -8.689], [-0.024, 2.102, -8.618], [-8.326, 10.364, -8.691], [-4.082, 6.236, -8.6], [-8.307, 8.291, -7.292], [-4.15, 4.15, -7.262], [-4.151, 8.34, -7.283], [-0.001, -0.002, -7.3], [-0.006, 4.161, -7.248], [-10.386, 8.304, -5.932], [-6.232, 4.16, -5.915], [-6.233, 8.315, -5.926], [2.088, 4.15, -5.918], [-2.081, 4.154, -5.901], [-6.231, 10.385, -4.323], [-2.077, 6.231, -4.323], [-6.231, 6.231, -4.323], [-10.385, 10.385, -4.323], [-2.077, 2.077, -4.323], [-8.308, 6.231, -2.726], [0.0, 6.231, -2.726], [-4.154, 6.231, -2.726], [-8.308, 10.385, -2.726], [0.0, 2.077, -2.726], [-8.308, 8.308, -1.363], [-4.154, 4.154, -1.363], [-4.154, 8.308, -1.363], [0.0, 0.0, -1.363], [0.0, 4.154, -1.363], [-10.385, 8.308, 0.0], [-6.231, 4.154, 0.0], [-6.231, 8.308, 0.0], [2.077, 4.154, 0.0], [-2.077, 4.154, 0.0], [-6.231, 10.385, 1.597], [-2.077, 6.231, 1.597], [-6.231, 6.231, 1.597], [-10.385, 10.385, 1.597], [-2.077, 2.077, 1.597], [-8.308, 6.231, 3.195], [0.0, 6.231, 3.195], [-4.154, 6.231, 3.195], [-8.308, 10.385, 3.195], [0.0, 2.077, 3.195], [-8.308, 8.308, 4.557], [-4.154, 4.154, 4.557], [-4.154, 8.308, 4.557], [0.0, 0.0, 4.557], [0.0, 4.154, 4.557], [-10.387, 8.293, 5.914], [-6.228, 4.147, 5.918], [-6.231, 8.3, 5.912], [2.08, 4.152, 5.915], [-2.077, 4.154, 5.913], [-10.38, 10.374, 7.5], [-2.067, 2.08, 7.509], [-6.237, 10.369, 7.517], [-6.228, 6.226, 7.512], [-2.078, 6.224, 7.52], [0.013, 2.075, 9.101], [0.011, 6.216, 9.102], [-8.317, 10.345, 9.107], [-8.306, 6.206, 9.102], [-4.156, 6.244, 9.116], [-8.294, 12.442, 10.428], [0.062, 4.144, 10.476], [-4.169, 4.147, 10.439], [-8.312, 8.263, 10.476], [-4.135, 8.314, 10.505], [-2.073, 4.19, 11.768], [2.141, 4.144, 11.862], [-10.411, 8.163, 11.811], [-2.05, 8.292, 11.868], [-6.238, 8.272, 11.858], [-10.377, 10.251, 13.391], [-2.103, 2.193, 13.442], [-6.225, 6.237, 13.547], [-2.154, 6.164, 13.518], [-6.414, 10.267, 13.587], [0.394, 4.68, 14.822], [-3.662, 8.487, 14.933], [-8.452, 6.964, 15.056], [-4.44, 3.082, 15.148], [0.018, 2.022, 15.229], [-8.466, 9.755, 15.357], [-4.176, 5.83, 15.357], [-6.103, 7.844, 16.124], [-2.001, 4.007, 15.942], [-10.873, 8.037, 15.802], [2.826, 3.886, 15.995], [-6.067, 4.389, 17.156], [-10.222, 10.092, 17.962], [-7.464, 9.354, 18.064], [-3.734, 3.117, 18.089], [-4.479, 8.736, 18.251], [-0.619, 2.415, 18.055], [-6.59, 6.666, 18.828], [1.483, 4.599, 18.266], [-8.164, 12.148, 18.421], [-3.893, 5.983, 18.313], [-9.476, 7.254, 18.228], [-1.259, 5.099, 18.413], [-3.233, 8.439, 20.815], [0.903, 2.089, 20.528], [-4.61, 3.619, 20.761], [-8.808, 9.788, 20.736], [-6.045, 8.995, 20.734], [-1.845, 2.82, 20.702], [-2.553, 5.704, 20.888], [-10.795, 7.65, 20.81], [-8.117, 6.992, 21.265], [0.229, 4.874, 20.887], [-5.246, 6.303, 21.427], [2.998, 4.188, 21.206], [-3.363, 2.901, 23.251], [-7.529, 9.174, 23.298], [-0.667, 2.215, 23.418], [-4.652, 8.744, 23.505], [-1.944, 7.826, 23.34], [-10.352, 9.903, 23.468]]}}, {"contact_face": "(10-11)", "contact_strains_percent": [7.0, -6.9], "area_angstrom2": 103.5, "formula": "As48Au60Ga25In31Sn16", "electron_barrier_eV": 0.11, "hole_barrier_eV": 0.41, "interface_energy_J_per_m2": 0.19, "k_mesh": [4, 2, 1], "largest_force_eV_per_angstrom": 0.055, "relaxation_settled": true, "thickest_mixed_layer_angstrom": 3.2, "contact_atoms": 76, "contact_atoms_over_3.6_angstrom_from_the_semiconductors": 44, "structure_from_the_learned_potential": {"lattice_angstrom": [[4.154, 4.154, 0.0], [-12.462, 12.462, 0.0], [-1.013, 1.966, 40.654]], "species": ["Au", "Au", "Au", "Au", "Au", "Au", "Au", "Sn", "Au", "Au", "Sn", "Sn", "Au", "Sn", "Au", "Au", "Au", "Au", "Au", "Au", "Ga", "In", "In", "In", "In", "In", "In", "As", "As", "As", "As", "As", "As", "Ga", "Ga", "Ga", "Ga", "Ga", "Ga", "As", "As", "As", "As", "As", "As", "In", "In", "In", "In", "In", "In", "As", "As", "As", "As", "As", "As", "Ga", "Ga", "Ga", "Ga", "Ga", "Ga", "As", "As", "As", "As", "As", "As", "In", "In", "In", "In", "In", "In", "As", "As", "As", "As", "As", "As", "Ga", "Ga", "Ga", "Ga", "Ga", "Ga", "As", "As", "As", "As", "As", "As", "In", "In", "In", "In", "In", "In", "As", "As", "As", "As", "As", "As", "Ga", "Ga", "Ga", "Ga", "Ga", "Ga", "As", "As", "As", "As", "As", "As", "In", "In", "In", "In", "In", "Au", "Au", "Au", "Au", "Au", "Au", "Au", "Sn", "Au", "In", "Sn", "Au", "In", "Sn", "Sn", "Au", "Au", "Au", "Au", "Au", "Au", "Au", "Au", "Au", "Au", "Au", "Sn", "Sn", "Sn", "Sn", "Au", "Au", "Au", "Au", "Au", "Au", "Au", "Au", "Au", "Au", "Au", "Au", "Au", "Au", "Au", "Au", "Au", "Au", "Au", "Au", "Sn", "Sn", "Sn", "Sn", "Au", "Au", "Au", "Au"], "cartesian_positions_angstrom": [[2.33, 4.85, -15.047], [-9.062, 12.302, -15.047], [-2.677, 6.51, -14.463], [-3.463, 11.317, -14.573], [-5.787, 9.547, -14.858], [-0.006, 8.056, -14.446], [0.3, 2.917, -14.318], [-6.59, 14.14, -14.278], [-9.239, 14.76, -13.607], [-5.134, 6.204, -13.19], [-0.516, 5.465, -12.858], [0.225, 0.642, -12.866], [-8.004, 10.453, -13.279], [-3.777, 8.797, -12.974], [1.793, 4.263, -12.133], [-6.345, 8.458, -12.064], [-2.824, 4.283, -11.964], [-9.724, 12.493, -12.029], [-1.438, 7.985, -11.849], [-6.975, 12.53, -11.786], [-8.793, 8.064, -12.477], [-2.139, 2.165, -10.366], [-6.276, 10.358, -10.202], [-6.154, 6.238, -10.427], [2.142, 2.205, -10.373], [-2.109, 6.143, -10.039], [-10.361, 10.517, -10.295], [-8.342, 10.395, -8.611], [-0.0, 2.096, -8.778], [-8.299, 14.594, -8.682], [-4.091, 10.391, -8.746], [0.052, 6.182, -8.586], [-4.243, 6.214, -8.599], [-8.294, 8.292, -7.297], [-8.308, 12.504, -7.289], [-4.164, 4.119, -7.243], [-4.156, 8.338, -7.304], [-0.004, 0.049, -7.328], [0.033, 4.102, -7.279], [-6.222, 12.46, -5.936], [-10.395, 12.478, -5.938], [-2.096, 8.305, -5.916], [-6.223, 8.314, -5.93], [2.099, 4.151, -5.92], [-2.061, 4.147, -5.923], [-6.231, 10.385, -4.323], [-10.385, 10.385, -4.323], [-2.077, 6.231, -4.323], [-6.231, 6.231, -4.323], [2.077, 2.077, -4.323], [-2.077, 2.077, -4.323], [-4.154, 10.385, -2.726], [-8.308, 10.385, -2.726], [0.0, 6.231, -2.726], [-4.154, 6.231, -2.726], [-8.308, 14.54, -2.726], [0.0, 2.077, -2.726], [-8.308, 8.308, -1.363], [-8.308, 12.462, -1.363], [-4.154, 4.154, -1.363], [-4.154, 8.308, -1.363], [0.0, 0.0, -1.363], [0.0, 4.154, -1.363], [-6.231, 12.462, 0.0], [-10.385, 12.462, 0.0], [-2.077, 8.308, 0.0], [-6.231, 8.308, 0.0], [2.077, 4.154, 0.0], [-2.077, 4.154, 0.0], [-6.231, 10.385, 1.597], [-10.385, 10.385, 1.597], [-2.077, 6.231, 1.597], [-6.231, 6.231, 1.597], [2.077, 2.077, 1.597], [-2.077, 2.077, 1.597], [-4.154, 10.385, 3.195], [-8.308, 10.385, 3.195], [0.0, 6.231, 3.195], [-4.154, 6.231, 3.195], [-8.308, 14.54, 3.195], [0.0, 2.077, 3.195], [-8.308, 8.308, 4.557], [-8.308, 12.462, 4.557], [-4.154, 4.154, 4.557], [-4.154, 8.308, 4.557], [0.0, 0.0, 4.557], [0.0, 4.154, 4.557], [-6.231, 12.453, 5.93], [-10.381, 12.449, 5.924], [-2.077, 8.312, 5.923], [-6.231, 8.315, 5.927], [2.078, 4.136, 5.923], [-2.08, 4.152, 5.927], [-2.087, 2.062, 7.508], [-2.099, 6.238, 7.52], [-2.078, 10.391, 7.519], [-10.379, 14.52, 7.523], [-10.363, 10.376, 7.526], [-6.246, 10.383, 7.543], [-0.014, 6.22, 9.104], [-0.006, 2.04, 9.106], [-4.15, 10.395, 9.123], [-8.29, 14.508, 9.12], [-4.168, 6.26, 9.139], [-8.312, 10.368, 9.168], [-0.017, 4.125, 10.442], [0.0, 8.309, 10.451], [-8.304, 16.576, 10.472], [-4.181, 8.352, 10.511], [-8.257, 12.458, 10.513], [-8.279, 8.274, 10.533], [-2.084, 4.096, 11.83], [2.052, 4.089, 11.814], [-2.063, 8.307, 11.841], [-10.366, 12.475, 11.852], [-6.235, 8.432, 11.947], [-6.205, 12.346, 11.954], [-2.06, 6.199, 13.406], [-6.029, 6.257, 13.394], [1.963, 6.138, 13.449], [1.915, 2.063, 13.509], [-10.281, 10.384, 13.411], [-6.609, 10.404, 13.5], [-0.245, 3.533, 14.882], [-0.094, 0.803, 15.033], [-8.381, 14.664, 15.154], [-0.058, 6.254, 15.289], [-4.015, 6.392, 15.251], [-7.859, 8.73, 15.237], [-7.512, 12.086, 15.416], [-2.73, 10.41, 15.996], [-5.154, 9.038, 15.838], [-2.566, 4.185, 16.354], [-9.797, 10.538, 16.073], [1.985, 3.822, 16.507], [-1.884, 7.864, 16.645], [-10.664, 13.03, 17.157], [-5.386, 11.776, 17.103], [-4.539, 6.742, 17.936], [0.896, 5.986, 17.95], [-1.975, 5.755, 18.682], [-8.124, 12.165, 18.174], [-0.601, 0.913, 18.544], [-3.161, 11.11, 18.68], [-5.438, 9.315, 18.656], [-10.399, 10.412, 18.745], [1.105, 3.209, 19.128], [-4.552, 4.087, 19.092], [-3.102, 8.34, 20.206], [-7.95, 9.535, 19.927], [-8.826, 14.604, 19.764], [-1.664, 3.262, 19.954], [-5.244, 6.352, 20.614], [-5.938, 11.804, 19.97], [-11.108, 12.839, 20.498], [0.158, 5.606, 20.649], [-2.707, 5.665, 21.633], [-3.711, 11.006, 21.591], [-8.55, 11.997, 21.235], [2.744, 4.538, 21.337], [-5.747, 8.953, 21.685], [-6.609, 14.263, 21.605], [0.474, 2.729, 21.952], [-0.817, 7.891, 22.085], [-8.322, 9.453, 22.947], [-9.297, 14.407, 22.699], [-2.299, 2.929, 22.705], [-3.44, 8.262, 23.193], [-6.235, 11.573, 22.915], [0.776, 0.124, 23.363], [-0.389, 5.202, 23.359], [-5.498, 6.255, 23.394], [-3.942, 10.882, 24.497], [-8.966, 11.976, 24.15], [2.147, 4.314, 24.14], [-3.07, 5.229, 24.503], [-6.078, 8.842, 24.626], [-6.816, 14.126, 24.52], [-0.179, 2.461, 24.775], [-1.359, 7.432, 24.96]]}, "structure_relaxed_in_r2scan": {"lattice_angstrom": [[4.154, 4.154, 0.0], [-12.462, 12.462, 0.0], [-0.881, 1.61, 40.847]], "species": ["Au", "Au", "Au", "Au", "Au", "Au", "Au", "Sn", "Au", "Au", "Sn", "Sn", "Au", "Sn", "Au", "Au", "Au", "Au", "Au", "Au", "Ga", "In", "In", "In", "In", "In", "In", "As", "As", "As", "As", "As", "As", "Ga", "Ga", "Ga", "Ga", "Ga", "Ga", "As", "As", "As", "As", "As", "As", "In", "In", "In", "In", "In", "In", "As", "As", "As", "As", "As", "As", "Ga", "Ga", "Ga", "Ga", "Ga", "Ga", "As", "As", "As", "As", "As", "As", "In", "In", "In", "In", "In", "In", "As", "As", "As", "As", "As", "As", "Ga", "Ga", "Ga", "Ga", "Ga", "Ga", "As", "As", "As", "As", "As", "As", "In", "In", "In", "In", "In", "In", "As", "As", "As", "As", "As", "As", "Ga", "Ga", "Ga", "Ga", "Ga", "Ga", "As", "As", "As", "As", "As", "As", "In", "In", "In", "In", "In", "Au", "Au", "Au", "Au", "Au", "Au", "Au", "Sn", "Au", "In", "Sn", "Au", "In", "Sn", "Sn", "Au", "Au", "Au", "Au", "Au", "Au", "Au", "Au", "Au", "Au", "Au", "Sn", "Sn", "Sn", "Sn", "Au", "Au", "Au", "Au", "Au", "Au", "Au", "Au", "Au", "Au", "Au", "Au", "Au", "Au", "Au", "Au", "Au", "Au", "Au", "Au", "Sn", "Sn", "Sn", "Sn", "Au", "Au", "Au", "Au"], "cartesian_positions_angstrom": [[2.351, 4.871, -15.088], [-9.716, 12.225, -14.925], [-2.629, 6.966, -14.585], [-3.705, 11.619, -14.382], [-6.023, 9.672, -15.042], [-0.07, 8.325, -14.564], [0.22, 2.958, -14.396], [-6.637, 13.897, -14.264], [-9.223, 14.749, -13.635], [-4.734, 6.316, -12.893], [-0.63, 5.447, -12.836], [0.118, 0.635, -12.984], [-8.168, 10.384, -13.306], [-3.952, 9.08, -13.133], [1.709, 4.212, -12.14], [-6.396, 8.431, -12.041], [-2.929, 4.197, -11.894], [-9.859, 12.489, -12.057], [-1.613, 8.061, -11.997], [-7.138, 12.505, -11.738], [-8.854, 8.08, -12.019], [-2.095, 2.096, -10.359], [-6.221, 10.336, -10.185], [-6.141, 6.177, -10.393], [2.174, 2.153, -10.367], [-2.096, 6.231, -10.092], [-10.374, 10.553, -10.284], [-8.32, 10.367, -8.61], [0.032, 2.077, -8.748], [-8.287, 14.564, -8.638], [-4.061, 10.358, -8.682], [0.057, 6.176, -8.601], [-4.207, 6.207, -8.587], [-8.278, 8.278, -7.285], [-8.293, 12.469, -7.281], [-4.136, 4.105, -7.257], [-4.13, 8.31, -7.27], [0.013, 0.033, -7.309], [0.038, 4.1, -7.288], [-6.21, 12.456, -5.93], [-10.378, 12.474, -5.928], [-2.062, 8.303, -5.906], [-6.211, 8.309, -5.916], [2.104, 4.148, -5.918], [-2.047, 4.145, -5.921], [-6.231, 10.385, -4.323], [-10.385, 10.385, -4.323], [-2.077, 6.231, -4.323], [-6.231, 6.231, -4.323], [2.077, 2.077, -4.323], [-2.077, 2.077, -4.323], [-4.154, 10.385, -2.726], [-8.308, 10.385, -2.726], [0.0, 6.231, -2.726], [-4.154, 6.231, -2.726], [-8.308, 14.54, -2.726], [0.0, 2.077, -2.726], [-8.308, 8.308, -1.363], [-8.308, 12.462, -1.363], [-4.154, 4.154, -1.363], [-4.154, 8.308, -1.363], [0.0, 0.0, -1.363], [0.0, 4.154, -1.363], [-6.231, 12.462, 0.0], [-10.385, 12.462, 0.0], [-2.077, 8.308, 0.0], [-6.231, 8.308, 0.0], [2.077, 4.154, 0.0], [-2.077, 4.154, 0.0], [-6.231, 10.385, 1.597], [-10.385, 10.385, 1.597], [-2.077, 6.231, 1.597], [-6.231, 6.231, 1.597], [2.077, 2.077, 1.597], [-2.077, 2.077, 1.597], [-4.154, 10.385, 3.195], [-8.308, 10.385, 3.195], [0.0, 6.231, 3.195], [-4.154, 6.231, 3.195], [-8.308, 14.54, 3.195], [0.0, 2.077, 3.195], [-8.308, 8.308, 4.557], [-8.308, 12.462, 4.557], [-4.154, 4.154, 4.557], [-4.154, 8.308, 4.557], [0.0, 0.0, 4.557], [0.0, 4.154, 4.557], [-6.231, 12.456, 5.923], [-10.385, 12.454, 5.918], [-2.079, 8.309, 5.916], [-6.234, 8.314, 5.917], [2.075, 4.14, 5.916], [-2.079, 4.148, 5.918], [-2.092, 2.062, 7.505], [-2.097, 6.23, 7.509], [-2.082, 10.39, 7.508], [-10.391, 14.526, 7.518], [-10.374, 10.379, 7.521], [-6.251, 10.382, 7.531], [-0.018, 6.221, 9.096], [-0.016, 2.045, 9.103], [-4.157, 10.387, 9.107], [-8.306, 14.514, 9.11], [-4.167, 6.232, 9.116], [-8.32, 10.382, 9.149], [-0.042, 4.135, 10.438], [-0.016, 8.3, 10.46], [-8.309, 16.58, 10.466], [-4.171, 8.322, 10.469], [-8.267, 12.464, 10.511], [-8.297, 8.283, 10.496], [-2.102, 4.13, 11.827], [2.038, 4.108, 11.779], [-2.083, 8.275, 11.837], [-10.389, 12.461, 11.851], [-6.226, 8.358, 11.843], [-6.209, 12.424, 11.907], [-2.008, 6.2, 13.479], [-6.056, 6.234, 13.38], [1.959, 6.153, 13.421], [1.838, 2.09, 13.467], [-10.491, 10.401, 13.49], [-6.613, 10.383, 13.262], [-0.283, 3.367, 14.921], [-0.061, 0.596, 14.923], [-8.562, 14.457, 15.22], [0.003, 6.11, 15.337], [-4.077, 6.349, 15.275], [-7.89, 8.791, 15.053], [-7.716, 11.79, 15.256], [-2.824, 10.449, 15.941], [-5.211, 8.953, 15.718], [-2.661, 4.147, 16.295], [-9.971, 10.348, 16.192], [1.949, 3.96, 16.46], [-1.914, 7.839, 16.56], [-10.663, 12.996, 17.085], [-5.392, 11.647, 16.832], [-4.577, 6.711, 18.072], [0.788, 5.899, 18.054], [-2.043, 5.607, 18.594], [-7.816, 12.806, 17.836], [-0.793, 0.68, 18.753], [-3.13, 11.36, 18.595], [-5.212, 9.387, 18.548], [-9.891, 10.883, 18.865], [1.183, 2.725, 18.848], [-4.758, 4.004, 19.039], [-3.228, 8.232, 20.29], [-7.581, 9.676, 20.022], [-8.542, 14.728, 19.558], [-1.621, 3.175, 19.783], [-5.41, 6.153, 20.727], [-5.791, 12.061, 19.697], [-11.272, 12.891, 20.857], [-0.063, 5.82, 20.726], [-2.789, 6.031, 22.02], [-3.819, 11.08, 21.565], [-8.542, 12.066, 21.17], [2.646, 4.936, 21.73], [-5.685, 8.863, 21.865], [-6.538, 14.274, 21.559], [0.495, 3.082, 21.608], [-0.777, 8.017, 22.395], [-8.198, 9.592, 23.014], [-9.364, 14.554, 22.307], [-2.228, 3.355, 22.603], [-3.336, 8.549, 23.433], [-6.232, 11.677, 22.824], [0.725, -0.175, 23.625], [0.023, 5.375, 23.474], [-5.344, 6.453, 23.534], [-4.083, 11.029, 24.473], [-8.931, 12.251, 24.094], [2.214, 3.87, 24.436], [-2.977, 4.969, 24.781], [-6.159, 8.592, 25.138], [-6.55, 13.95, 24.552], [-0.229, 2.456, 24.371], [-1.3, 7.231, 25.249]]}}, {"contact_face": "(0001)", "contact_strains_percent": [-2.7, -6.4], "area_angstrom2": 103.5, "formula": "As48Au83Ga24In30Sn20", "electron_barrier_eV": 0.03, "hole_barrier_eV": 0.49, "interface_energy_J_per_m2": 0.0, "k_mesh": [4, 2, 1], "largest_force_eV_per_angstrom": 0.048, "relaxation_settled": true, "thickest_mixed_layer_angstrom": 0.0, "contact_atoms": 103, "contact_atoms_over_3.6_angstrom_from_the_semiconductors": 79, "structure_from_the_learned_potential": {"lattice_angstrom": [[-8.308, 0.0, 0.0], [-4.154, -12.462, 0.0], [-0.29, 1.321, 45.181]], "species": ["Au", "Au", "Au", "Au", "Au", "Au", "Au", "Au", "Au", "Au", "Au", "Au", "Au", "Au", "Au", "Sn", "Sn", "Sn", "Au", "Au", "Sn", "Sn", "Au", "Au", "Au", "Au", "Au", "Au", "Au", "Au", "In", "In", "In", "In", "In", "In", "As", "As", "As", "As", "As", "As", "Ga", "Ga", "Ga", "Ga", "Ga", "Ga", "As", "As", "As", "As", "As", "As", "In", "In", "In", "In", "In", "In", "As", "As", "As", "As", "As", "As", "Ga", "Ga", "Ga", "Ga", "Ga", "Ga", "As", "As", "As", "As", "As", "As", "In", "In", "In", "In", "In", "In", "As", "As", "As", "As", "As", "As", "Ga", "Ga", "Ga", "Ga", "Ga", "Ga", "As", "As", "As", "As", "As", "As", "In", "In", "In", "In", "In", "In", "As", "As", "As", "As", "As", "As", "Ga", "Ga", "Ga", "Ga", "Ga", "Ga", "As", "As", "As", "As", "As", "As", "In", "In", "In", "In", "In", "In", "Au", "Au", "Au", "Au", "Au", "Au", "Au", "Au", "Sn", "Sn", "Sn", "Sn", "Sn", "Au", "Au", "Au", "Au", "Au", "Au", "Au", "Au", "Au", "Au", "Au", "Au", "Au", "Au", "Au", "Au", "Au", "Au", "Au", "Au", "Sn", "Sn", "Sn", "Sn", "Sn", "Au", "Au", "Au", "Au", "Au", "Au", "Au", "Au", "Au", "Au", "Au", "Au", "Au", "Au", "Au", "Au", "Au", "Au", "Au", "Au", "Au", "Au", "Au", "Au", "Au", "Sn", "Sn", "Sn", "Sn", "Sn", "Au", "Au", "Au", "Au", "Au"], "cartesian_positions_angstrom": [[-8.48, -5.508, -16.117], [-11.164, -10.385, -15.82], [-1.55, -3.028, -15.698], [-4.304, -3.062, -15.656], [-7.057, -3.049, -15.789], [-5.653, -10.526, -15.78], [-8.457, -0.507, -15.866], [-5.701, -0.492, -15.787], [-4.266, -7.869, -14.606], [-2.874, -5.505, -15.341], [-2.923, -0.542, -15.754], [-8.396, -10.446, -15.621], [-5.794, -5.443, -14.978], [-6.904, -8.046, -15.37], [-9.729, -7.934, -14.95], [-8.432, -2.009, -13.399], [-4.418, -10.446, -13.337], [-8.096, -6.239, -13.404], [-5.668, -2.057, -13.326], [-2.939, -2.473, -13.041], [-8.201, -12.229, -13.229], [-3.876, -5.172, -12.757], [-9.898, -10.094, -13.149], [-2.917, -7.838, -12.056], [-5.766, -8.283, -12.185], [-6.441, -4.391, -12.024], [-5.762, -12.434, -11.972], [-11.092, -12.4, -11.892], [-9.367, -4.242, -11.865], [-8.434, -8.267, -11.476], [-6.295, -10.315, -10.349], [-1.971, -6.164, -10.151], [-6.244, -2.136, -10.394], [-2.093, -2.128, -10.304], [-10.408, -10.234, -10.339], [-6.274, -6.384, -10.216], [-4.19, -2.096, -8.737], [-8.298, -2.084, -8.706], [-8.341, -10.375, -8.685], [-4.142, -6.233, -8.653], [-4.188, -10.313, -8.716], [-8.266, -6.241, -8.516], [-8.301, -8.347, -7.234], [-8.302, -4.106, -7.245], [-4.14, -8.3, -7.282], [-4.174, -4.145, -7.307], [-4.162, -0.018, -7.324], [0.007, 0.028, -7.35], [-10.385, -8.317, -5.909], [-2.096, -4.148, -5.928], [-6.212, -8.316, -5.909], [-6.222, -4.143, -5.91], [-6.235, 0.001, -5.95], [-2.073, 0.0, -5.96], [-10.385, -10.385, -4.323], [-2.077, -6.231, -4.323], [-6.231, -10.385, -4.323], [-6.231, -6.231, -4.323], [-6.231, -2.077, -4.323], [-2.077, -2.077, -4.323], [-8.308, -10.385, -2.726], [-8.308, -6.231, -2.726], [-4.154, -10.385, -2.726], [-4.154, -6.231, -2.726], [-4.154, -2.077, -2.726], [-8.308, -2.077, -2.726], [-8.308, -8.308, -1.363], [-8.308, -4.154, -1.363], [-4.154, -8.308, -1.363], [-4.154, -4.154, -1.363], [-4.154, 0.0, -1.363], [0.0, 0.0, -1.363], [-10.385, -8.308, 0.0], [-2.077, -4.154, 0.0], [-6.231, -8.308, 0.0], [-6.231, -4.154, 0.0], [-6.231, 0.0, 0.0], [-2.077, 0.0, 0.0], [-10.385, -10.385, 1.597], [-2.077, -6.231, 1.597], [-6.231, -10.385, 1.597], [-6.231, -6.231, 1.597], [-6.231, -2.077, 1.597], [-2.077, -2.077, 1.597], [-8.308, -10.385, 3.195], [-8.308, -6.231, 3.195], [-4.154, -10.385, 3.195], [-4.154, -6.231, 3.195], [-4.154, -2.077, 3.195], [-8.308, -2.077, 3.195], [-8.308, -8.308, 4.557], [-8.308, -4.154, 4.557], [-4.154, -8.308, 4.557], [-4.154, -4.154, 4.557], [-4.154, 0.0, 4.557], [0.0, 0.0, 4.557], [-10.385, -8.303, 5.92], [-2.076, -4.167, 5.931], [-6.233, -8.309, 5.928], [-6.233, -4.175, 5.924], [-6.232, -0.003, 5.927], [-2.077, -0.004, 5.93], [-10.389, -10.376, 7.504], [-6.242, -2.096, 7.505], [-2.078, -2.088, 7.518], [-6.241, -10.384, 7.519], [-2.084, -6.242, 7.54], [-6.235, -6.24, 7.542], [-4.168, -2.104, 9.105], [-4.152, -10.38, 9.108], [-8.323, -10.374, 9.116], [-8.306, -2.1, 9.124], [-4.158, -6.251, 9.157], [-8.315, -6.242, 9.156], [-4.179, -0.014, 10.422], [-12.458, -12.463, 10.436], [-4.145, -4.159, 10.498], [-4.16, -8.339, 10.514], [-8.303, -8.32, 10.522], [-8.327, -4.161, 10.518], [-2.096, -0.005, 11.751], [-10.392, -12.485, 11.829], [-6.226, -4.204, 11.882], [-10.39, -8.31, 11.904], [-2.094, -4.142, 11.922], [-6.225, -8.366, 11.925], [-6.27, -2.099, 13.455], [-2.14, -1.973, 13.476], [-6.275, -10.511, 13.507], [-10.299, -10.424, 13.479], [-2.071, -6.234, 13.556], [-6.195, -6.275, 13.547], [-8.289, -4.866, 14.993], [-8.281, -7.606, 15.036], [-8.354, -2.06, 15.33], [-4.142, -10.506, 15.325], [-4.217, -1.933, 15.347], [-8.308, -10.413, 15.438], [-4.131, -6.222, 15.419], [-6.229, -12.471, 15.572], [-6.366, -0.037, 15.906], [-2.4, -4.008, 16.079], [-5.848, -8.429, 16.114], [-5.884, -4.099, 16.124], [-10.708, -8.418, 16.118], [-8.297, -12.462, 17.685], [-8.343, -2.495, 18.228], [-8.354, -7.484, 18.368], [-6.946, -9.996, 18.231], [-4.167, -10.015, 18.326], [-2.802, -2.432, 18.386], [-4.192, -5.04, 18.334], [-5.564, -2.486, 18.399], [-9.693, -9.993, 18.304], [-5.547, -12.476, 18.296], [-6.984, -5.006, 18.562], [-2.802, -7.462, 18.654], [-9.712, -5.008, 18.498], [-11.061, -12.48, 18.566], [-5.598, -7.481, 18.675], [-2.972, -9.335, 20.984], [-7.003, -6.707, 21.197], [-3.042, -4.228, 20.932], [-7.026, -1.919, 20.942], [-7.042, -11.626, 20.71], [-9.763, -11.705, 21.344], [-5.716, -9.272, 21.541], [-9.795, -6.774, 21.776], [-5.686, -4.274, 21.722], [-1.522, -1.777, 21.49], [-4.235, -1.662, 20.89], [-4.261, -11.865, 20.96], [-8.476, -9.132, 20.952], [-4.199, -6.79, 21.164], [-8.539, -4.321, 21.055], [-9.853, -11.72, 24.049], [-5.704, -9.231, 24.234], [-9.802, -6.742, 24.505], [-5.619, -4.236, 24.43], [-9.854, -1.774, 24.195], [-4.296, -1.756, 23.88], [-12.618, -11.734, 23.877], [-8.453, -9.226, 23.968], [-4.277, -6.758, 24.175], [-8.426, -4.269, 23.901], [-7.074, -1.768, 23.872], [-7.09, -11.727, 23.765], [-11.24, -9.223, 23.918], [-7.024, -6.729, 24.317], [-2.91, -4.289, 23.856], [-11.548, -11.596, 26.723], [-7.292, -9.173, 26.83], [-11.746, -6.481, 27.897], [-7.536, -4.296, 26.558], [-3.236, -1.677, 26.819], [-6.013, -1.635, 26.48], [-5.978, -11.695, 26.387], [-10.072, -9.066, 26.499], [-6.076, -6.623, 27.034], [-10.434, -4.305, 26.502], [-4.851, -3.995, 27.453], [-8.764, -1.786, 26.879], [-8.761, -11.599, 26.78], [-4.473, -8.995, 26.793], [-8.959, -6.704, 27.411]]}, "structure_relaxed_in_r2scan": {"lattice_angstrom": [[-8.308, 0.0, 0.0], [-4.154, -12.462, 0.0], [-0.544, 1.367, 45.26]], "species": ["Au", "Au", "Au", "Au", "Au", "Au", "Au", "Au", "Au", "Au", "Au", "Au", "Au", "Au", "Au", "Sn", "Sn", "Sn", "Au", "Au", "Sn", "Sn", "Au", "Au", "Au", "Au", "Au", "Au", "Au", "Au", "In", "In", "In", "In", "In", "In", "As", "As", "As", "As", "As", "As", "Ga", "Ga", "Ga", "Ga", "Ga", "Ga", "As", "As", "As", "As", "As", "As", "In", "In", "In", "In", "In", "In", "As", "As", "As", "As", "As", "As", "Ga", "Ga", "Ga", "Ga", "Ga", "Ga", "As", "As", "As", "As", "As", "As", "In", "In", "In", "In", "In", "In", "As", "As", "As", "As", "As", "As", "Ga", "Ga", "Ga", "Ga", "Ga", "Ga", "As", "As", "As", "As", "As", "As", "In", "In", "In", "In", "In", "In", "As", "As", "As", "As", "As", "As", "Ga", "Ga", "Ga", "Ga", "Ga", "Ga", "As", "As", "As", "As", "As", "As", "In", "In", "In", "In", "In", "In", "Au", "Au", "Au", "Au", "Au", "Au", "Au", "Au", "Sn", "Sn", "Sn", "Sn", "Sn", "Au", "Au", "Au", "Au", "Au", "Au", "Au", "Au", "Au", "Au", "Au", "Au", "Au", "Au", "Au", "Au", "Au", "Au", "Au", "Au", "Sn", "Sn", "Sn", "Sn", "Sn", "Au", "Au", "Au", "Au", "Au", "Au", "Au", "Au", "Au", "Au", "Au", "Au", "Au", "Au", "Au", "Au", "Au", "Au", "Au", "Au", "Au", "Au", "Au", "Au", "Au", "Sn", "Sn", "Sn", "Sn", "Sn", "Au", "Au", "Au", "Au", "Au"], "cartesian_positions_angstrom": [[-8.438, -5.518, -16.28], [-11.136, -10.401, -15.797], [-1.504, -3.048, -15.701], [-4.255, -3.088, -15.711], [-7.006, -3.045, -15.784], [-5.626, -10.544, -15.851], [-8.39, -0.524, -15.873], [-5.646, -0.491, -15.804], [-4.277, -7.8, -14.435], [-2.772, -5.533, -15.267], [-2.855, -0.557, -15.821], [-8.352, -10.426, -15.7], [-5.764, -5.433, -15.023], [-6.811, -8.02, -15.508], [-9.686, -7.994, -14.932], [-8.438, -2.056, -13.434], [-4.419, -10.462, -13.411], [-8.127, -6.176, -13.546], [-5.666, -2.053, -13.343], [-2.969, -2.467, -13.05], [-8.119, -12.238, -13.376], [-3.906, -5.224, -12.723], [-9.837, -10.159, -13.148], [-2.855, -7.915, -12.004], [-5.735, -8.382, -12.081], [-6.506, -4.366, -12.028], [-5.719, -12.485, -11.924], [-11.127, -12.373, -11.899], [-9.404, -4.242, -11.859], [-8.405, -8.212, -11.588], [-6.303, -10.413, -10.294], [-2.032, -6.136, -10.134], [-6.273, -2.107, -10.415], [-2.118, -2.18, -10.266], [-10.393, -10.182, -10.355], [-6.329, -6.392, -10.251], [-4.227, -2.098, -8.717], [-8.305, -2.086, -8.68], [-8.363, -10.385, -8.665], [-4.205, -6.231, -8.64], [-4.167, -10.32, -8.702], [-8.294, -6.235, -8.516], [-8.318, -8.342, -7.239], [-8.327, -4.107, -7.244], [-4.161, -8.295, -7.28], [-4.208, -4.15, -7.3], [-4.176, -0.026, -7.317], [0.003, 0.023, -7.347], [-10.402, -8.314, -5.903], [-2.119, -4.148, -5.924], [-6.23, -8.316, -5.904], [-6.249, -4.144, -5.9], [-6.245, 0.001, -5.936], [-2.08, 0.003, -5.955], [-10.385, -10.385, -4.323], [-2.077, -6.231, -4.323], [-6.231, -10.385, -4.323], [-6.231, -6.231, -4.323], [-6.231, -2.077, -4.323], [-2.077, -2.077, -4.323], [-8.308, -10.385, -2.726], [-8.308, -6.231, -2.726], [-4.154, -10.385, -2.726], [-4.154, -6.231, -2.726], [-4.154, -2.077, -2.726], [-8.308, -2.077, -2.726], [-8.308, -8.308, -1.363], [-8.308, -4.154, -1.363], [-4.154, -8.308, -1.363], [-4.154, -4.154, -1.363], [-4.154, 0.0, -1.363], [0.0, 0.0, -1.363], [-10.385, -8.308, 0.0], [-2.077, -4.154, 0.0], [-6.231, -8.308, 0.0], [-6.231, -4.154, 0.0], [-6.231, 0.0, 0.0], [-2.077, 0.0, 0.0], [-10.385, -10.385, 1.597], [-2.077, -6.231, 1.597], [-6.231, -10.385, 1.597], [-6.231, -6.231, 1.597], [-6.231, -2.077, 1.597], [-2.077, -2.077, 1.597], [-8.308, -10.385, 3.195], [-8.308, -6.231, 3.195], [-4.154, -10.385, 3.195], [-4.154, -6.231, 3.195], [-4.154, -2.077, 3.195], [-8.308, -2.077, 3.195], [-8.308, -8.308, 4.557], [-8.308, -4.154, 4.557], [-4.154, -8.308, 4.557], [-4.154, -4.154, 4.557], [-4.154, 0.0, 4.557], [0.0, 0.0, 4.557], [-10.384, -8.298, 5.919], [-2.076, -4.164, 5.927], [-6.232, -8.305, 5.926], [-6.233, -4.172, 5.92], [-6.231, -0.003, 5.924], [-2.077, -0.002, 5.928], [-10.382, -10.375, 7.509], [-6.24, -2.094, 7.507], [-2.072, -2.085, 7.522], [-6.236, -10.382, 7.524], [-2.074, -6.236, 7.542], [-6.233, -6.237, 7.543], [-4.164, -2.099, 9.1], [-4.146, -10.38, 9.108], [-8.318, -10.364, 9.122], [-8.302, -2.104, 9.125], [-4.153, -6.245, 9.144], [-8.308, -6.236, 9.156], [-4.18, -0.011, 10.429], [-12.457, -12.466, 10.446], [-4.141, -4.156, 10.496], [-4.153, -8.327, 10.51], [-8.297, -8.309, 10.538], [-8.323, -4.162, 10.533], [-2.097, 0.01, 11.745], [-10.388, -12.464, 11.83], [-6.212, -4.189, 11.876], [-10.39, -8.297, 11.896], [-2.096, -4.14, 11.904], [-6.208, -8.348, 11.909], [-6.26, -2.088, 13.457], [-2.122, -1.978, 13.464], [-6.231, -10.485, 13.503], [-10.288, -10.4, 13.489], [-2.081, -6.225, 13.568], [-6.169, -6.26, 13.551], [-8.278, -4.888, 14.935], [-8.263, -7.595, 14.979], [-8.348, -2.093, 15.297], [-4.118, -10.462, 15.317], [-4.199, -1.941, 15.328], [-8.276, -10.401, 15.372], [-4.116, -6.238, 15.423], [-6.183, -12.457, 15.58], [-6.374, -0.03, 15.931], [-2.336, -3.984, 16.121], [-5.881, -8.396, 16.203], [-5.896, -4.12, 16.141], [-10.649, -8.375, 16.216], [-8.286, -12.469, 17.645], [-8.325, -2.5, 18.179], [-8.33, -7.488, 18.199], [-6.943, -10.008, 18.252], [-4.157, -9.988, 18.242], [-2.795, -2.44, 18.452], [-4.166, -5.04, 18.248], [-5.548, -2.49, 18.392], [-9.686, -10.013, 18.341], [-5.547, -12.483, 18.303], [-6.947, -5.021, 18.565], [-2.773, -7.426, 18.743], [-9.67, -5.006, 18.493], [-11.072, -12.472, 18.576], [-5.584, -7.493, 18.776], [-2.922, -9.343, 20.897], [-6.951, -6.721, 21.224], [-2.944, -4.264, 20.877], [-7.033, -1.876, 20.876], [-7.08, -11.687, 20.64], [-9.76, -11.739, 21.425], [-5.678, -9.303, 21.466], [-9.734, -6.759, 21.818], [-5.598, -4.225, 21.794], [-1.505, -1.795, 21.447], [-4.249, -1.732, 20.944], [-4.277, -11.827, 20.971], [-8.444, -9.143, 20.92], [-4.148, -6.771, 21.208], [-8.426, -4.326, 21.024], [-9.708, -11.7, 24.13], [-5.583, -9.234, 24.209], [-9.715, -6.694, 24.587], [-5.559, -4.236, 24.528], [-9.732, -1.769, 24.175], [-4.18, -1.755, 23.948], [-12.49, -11.722, 23.886], [-8.341, -9.19, 23.917], [-4.19, -6.756, 24.155], [-8.353, -4.248, 23.863], [-6.955, -1.753, 23.775], [-6.965, -11.726, 23.546], [-11.126, -9.203, 23.75], [-6.945, -6.726, 24.208], [-2.849, -4.286, 23.819], [-11.783, -11.609, 26.788], [-7.386, -9.187, 26.786], [-11.941, -6.518, 28.058], [-7.622, -4.259, 26.568], [-3.392, -1.685, 26.889], [-6.179, -1.648, 26.453], [-6.2, -11.744, 26.194], [-10.21, -9.03, 26.361], [-6.19, -6.593, 26.961], [-10.608, -4.402, 26.522], [-4.94, -3.998, 27.597], [-8.93, -1.788, 26.941], [-8.968, -11.563, 26.908], [-4.581, -8.984, 26.862], [-9.094, -6.746, 27.495]]}}], "notes_on_the_results": {"notes": ["at electron barriers under 0.17 eV the Fermi level is inside r²SCAN's own conduction band, whose electrons may hold the barrier up", "in 1 of its 4 cells the two crystals have mixed, so the interface isn't abrupt: the barrier there is that of the mixed layer found, and not of the contact's own crystal and face, and the interface energy includes the heat of that reaction, as far as this thin cell and short search let it go", "the search could add or remove atoms at the chemical potentials given, as if from a reservoir, and the interface energy includes what that gained; had the two crystals been their only source, with pure elements left over or the alloy's proportions shifted, the same cells would give 0.37 J/m², or less if those elements reacted in turn", "along (001) this ordered alloy is a stack of pure planes, and the search tried only three of each face's four endings, so which parent compound's layer meets the contact, and a surplus of up to a plane, may come from that limit or from only a slight preference", "the calculated gap is 0.2 to 0.4 eV narrower than the measured one"]}, "run_times": ["structure search with the learned potential PET-MAD, 8 runs (86 to 205 atoms): 363 to 1,103 s each on 16 vCPUs (AMD EPYC, Intel Xeon).", "r²SCAN relaxation in our DFT code, 2 runs (142 atoms): 378 to 470 s each on 16 vCPUs (AMD EPYC, Intel Xeon).", "r²SCAN single point in our DFT code (142 atoms): 346 s on 60 vCPUs (AMD EPYC).", "r²SCAN single point in our DFT code, 3 runs (142 to 205 atoms): 211 to 252 s each on 60 vCPUs (AMD EPYC, Intel Xeon).", "r²SCAN relaxation in our DFT code, 2 runs (180 to 205 atoms): 591 to 731 s each on 60 vCPUs (Intel Xeon)."]}